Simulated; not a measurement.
{"formula": "Nd2SiO4Se", "space_group": "Pbcm", "property": "infrared spectrum", "method": {"name": "r²SCAN, from the harmonic vibrations at Γ and the Born charges", "program": "our DFT code", "known_error": "In our tests of r²SCAN on 200 measured infrared and Raman lines of 41 crystals, half of the frequencies were within 1.6% and nine in ten within 7%, soft ones worst, but no intensity was compared with a measurement; none of those tests used our PAW files with 4f in the core."}, "notes": ["By symmetry, the optical modes are 12Ag + 14B1g + 12B2g + 10B3g, seen in Raman spectra alone; 11B1u + 13B2u + 11B3u, seen in infrared spectra alone; and 10Au, seen in neither.", "Only a few kinds of bond are examined in naming a mode's motion, so it may also stretch others.", "The lines are at their harmonic, transverse frequencies. Stability away from Γ wasn't calculated. Intensities are areas, averaged over directions and for a mole of the formula as it's written. A relative one has the largest as 100, and is null where symmetry forbids the line. Brackets give the direction of the field that is absorbed. Only the main shares of the kinetic energy are given.", "The remaining notes are on the crystal's structure and ground state.", "Nd is calculated as trivalent, with its 4f electrons held in the core, so their moment and levels are left out. Its PAW file is pslibrary's, regenerated with an added f projector that was set by agreement with VASP.", "The gap in r²SCAN is usually too narrow, but the 4f levels that are left out, above all Pr's and Tb's, can really lie inside a wide gap, and make the real one narrower still."], "structure": {"cell": {"a": 6.204, "b": 7.197, "c": 11.054}, "sites": [["Nd", "4c", 0.1079, 0.25, 0], ["Nd", "4d", 0.3718, 0.5352, 0.25], ["Si", "4c", 0.612, 0.25, 0], ["O", "8e", 0.2309, 0.5753, 0.0324], ["O", "8e", 0.4511, 0.2341, 0.6173], ["Se", "4d", 0.0781, 0.8895, 0.25]], "relaxed_in": "r²SCAN", "starting_structure": "a calculated one from the Materials Project"}, "values": {"infrared_active_lines": 35, "strongest_line_cm-1": 926, "its_intensity_km_per_mol": 1022, "total_intensity_km_per_mol": 6133, "highest_polar_longitudinal_frequency_cm-1": 978, "lines": [{"frequency_cm-1": 42, "symmetry": "B1u (∥ c)", "relative_intensity": 5, "raman_active": false, "kinetic_energy": "Nd 82%"}, {"frequency_cm-1": 53, "symmetry": "B2u (∥ b)", "relative_intensity": 6, "raman_active": false, "kinetic_energy": "Se 57%, Nd 42%"}, {"frequency_cm-1": 56, "symmetry": "B2g", "relative_intensity": null, "raman_active": true, "kinetic_energy": "Nd 71%, Se 25%"}, {"frequency_cm-1": 63, "symmetry": "Ag", "relative_intensity": null, "raman_active": true, "kinetic_energy": "Se 90%"}, {"frequency_cm-1": 65, "symmetry": "B1g", "relative_intensity": null, "raman_active": true, "kinetic_energy": "Nd 92%"}, {"frequency_cm-1": 78, "symmetry": "B1g", "relative_intensity": null, "raman_active": true, "kinetic_energy": "Nd 88%"}, {"frequency_cm-1": 90, "symmetry": "Au", "relative_intensity": null, "raman_active": false, "kinetic_energy": "Nd 71%, O 18%"}, {"frequency_cm-1": 97, "symmetry": "Ag", "relative_intensity": null, "raman_active": true, "kinetic_energy": "Nd 88%"}, {"frequency_cm-1": 101, "symmetry": "B2u (∥ b)", "relative_intensity": 0, "raman_active": false, "kinetic_energy": "Nd 66%, Se 32%"}, {"frequency_cm-1": 106, "symmetry": "B3u (∥ a)", "relative_intensity": 8, "raman_active": false, "kinetic_energy": "Nd 61%, Se 36%"}, {"frequency_cm-1": 107, "symmetry": "B2u (∥ b)", "relative_intensity": 0, "raman_active": false, "kinetic_energy": "Nd 94%"}, {"frequency_cm-1": 111, "symmetry": "B1g", "relative_intensity": null, "raman_active": true, "kinetic_energy": "Se 89%"}, {"frequency_cm-1": 113, "symmetry": "B2g", "relative_intensity": null, "raman_active": true, "kinetic_energy": "Nd 89%"}, {"frequency_cm-1": 113, "symmetry": "B3g", "relative_intensity": null, "raman_active": true, "kinetic_energy": "Nd 65%, Se 17%"}, {"frequency_cm-1": 116, "symmetry": "Ag", "relative_intensity": null, "raman_active": true, "kinetic_energy": "Nd 84%"}, {"frequency_cm-1": 121, "symmetry": "B1u (∥ c)", "relative_intensity": 16, "raman_active": false, "kinetic_energy": "Nd 66%, Se 25%"}, {"frequency_cm-1": 127, "symmetry": "B2g", "relative_intensity": null, "raman_active": true, "kinetic_energy": "Se 63%, Nd 32%"}, {"frequency_cm-1": 128, "symmetry": "B3u (∥ a)", "relative_intensity": 0, "raman_active": false, "kinetic_energy": "Se 56%, Nd 36%"}, {"frequency_cm-1": 128, "symmetry": "Au", "relative_intensity": null, "raman_active": false, "kinetic_energy": "Se 98%"}, {"frequency_cm-1": 133, "symmetry": "Ag", "relative_intensity": null, "raman_active": true, "kinetic_energy": "Nd 75%"}, {"frequency_cm-1": 133, "symmetry": "B1u (∥ c)", "relative_intensity": 7, "raman_active": false, "kinetic_energy": "Nd 52%, Se 42%"}, {"frequency_cm-1": 134, "symmetry": "B2u (∥ b)", "relative_intensity": 0, "raman_active": false, "kinetic_energy": "Nd 91%"}, {"frequency_cm-1": 138, "symmetry": "B1g", "relative_intensity": null, "raman_active": true, "kinetic_energy": "Nd 70%, Se 23%"}, {"frequency_cm-1": 139, "symmetry": "B3g", "relative_intensity": null, "raman_active": true, "kinetic_energy": "Se 62%, Nd 35%"}, {"frequency_cm-1": 143, "symmetry": "Au", "relative_intensity": null, "raman_active": false, "kinetic_energy": "Nd 98%"}, {"frequency_cm-1": 149, "symmetry": "B2u (∥ b)", "relative_intensity": 6, "raman_active": false, "kinetic_energy": "Se 85%"}, {"frequency_cm-1": 152, "symmetry": "Ag", "relative_intensity": null, "raman_active": true, "kinetic_energy": "Se 78%, Nd 20%"}, {"frequency_cm-1": 155, "symmetry": "B2g", "relative_intensity": null, "raman_active": true, "kinetic_energy": "Nd 90%"}, {"frequency_cm-1": 162, "symmetry": "B1g", "relative_intensity": null, "raman_active": true, "kinetic_energy": "Se 64%, Nd 32%"}, {"frequency_cm-1": 164, "symmetry": "B3u (∥ a)", "relative_intensity": 12, "raman_active": false, "kinetic_energy": "Se 82%, Nd 15%"}, {"frequency_cm-1": 171, "symmetry": "B1g", "relative_intensity": null, "raman_active": true, "kinetic_energy": "Nd 92%"}, {"frequency_cm-1": 182, "symmetry": "B3u (∥ a)", "relative_intensity": 0, "raman_active": false, "kinetic_energy": "Nd 95%"}, {"frequency_cm-1": 187, "symmetry": "B3g", "relative_intensity": null, "raman_active": true, "kinetic_energy": "Nd 77%, Se 20%"}, {"frequency_cm-1": 208, "symmetry": "B1u (∥ c)", "relative_intensity": 4, "raman_active": false, "kinetic_energy": "O 53%, Si 34%", "motion": "shifts SiO₄ groups"}, {"frequency_cm-1": 221, "symmetry": "B2g", "relative_intensity": null, "raman_active": true, "kinetic_energy": "O 55%, Si 37%", "motion": "shifts SiO₄ groups"}, {"frequency_cm-1": 223, "symmetry": "B2u (∥ b)", "relative_intensity": 41, "raman_active": false, "kinetic_energy": "O 47%, Si 32%, Nd 20%", "motion": "shifts SiO₄ groups"}, {"frequency_cm-1": 233, "symmetry": "B1g", "relative_intensity": null, "raman_active": true, "kinetic_energy": "O 56%, Si 36%", "motion": "shifts SiO₄ groups"}, {"frequency_cm-1": 233, "symmetry": "B2g", "relative_intensity": null, "raman_active": true, "kinetic_energy": "O 84%", "motion": "turns SiO₄ groups"}, {"frequency_cm-1": 249, "symmetry": "B1g", "relative_intensity": null, "raman_active": true, "kinetic_energy": "O 87%", "motion": "turns SiO₄ groups"}, {"frequency_cm-1": 253, "symmetry": "B3g", "relative_intensity": null, "raman_active": true, "kinetic_energy": "O 72%, Nd 17%"}, {"frequency_cm-1": 257, "symmetry": "B1u (∥ c)", "relative_intensity": 34, "raman_active": false, "kinetic_energy": "O 57%, Nd 19%, Si 18%", "motion": "shifts SiO₄ groups"}, {"frequency_cm-1": 259, "symmetry": "Ag", "relative_intensity": null, "raman_active": true, "kinetic_energy": "O 69%, Nd 17%"}, {"frequency_cm-1": 262, "symmetry": "B3u (∥ a)", "relative_intensity": 1, "raman_active": false, "kinetic_energy": "O 96%", "motion": "turns SiO₄ groups"}, {"frequency_cm-1": 266, "symmetry": "Au", "relative_intensity": null, "raman_active": false, "kinetic_energy": "O 99%", "motion": "turns SiO₄ groups"}, {"frequency_cm-1": 270, "symmetry": "B2u (∥ b)", "relative_intensity": 4, "raman_active": false, "kinetic_energy": "O 72%, Si 22%"}, {"frequency_cm-1": 278, "symmetry": "Au", "relative_intensity": null, "raman_active": false, "kinetic_energy": "O 56%, Nd 29%", "motion": "shifts SiO₄ groups"}, {"frequency_cm-1": 281, "symmetry": "B1u (∥ c)", "relative_intensity": 4, "raman_active": false, "kinetic_energy": "O 96%", "motion": "turns SiO₄ groups"}, {"frequency_cm-1": 285, "symmetry": "B3u (∥ a)", "relative_intensity": 60, "raman_active": false, "kinetic_energy": "O 57%, Nd 26%", "motion": "shifts SiO₄ groups"}, {"frequency_cm-1": 290, "symmetry": "B2g", "relative_intensity": null, "raman_active": true, "kinetic_energy": "O 93%", "motion": "turns SiO₄ groups"}, {"frequency_cm-1": 296, "symmetry": "B1g", "relative_intensity": null, "raman_active": true, "kinetic_energy": "O 84%", "motion": "turns SiO₄ groups"}, {"frequency_cm-1": 310, "symmetry": "B2u (∥ b)", "relative_intensity": 4, "raman_active": false, "kinetic_energy": "O 81%, Si 17%", "motion": "turns SiO₄ groups"}, {"frequency_cm-1": 315, "symmetry": "B2g", "relative_intensity": null, "raman_active": true, "kinetic_energy": "O 75%, Si 21%", "motion": "stretches Nd–O"}, {"frequency_cm-1": 315, "symmetry": "Ag", "relative_intensity": null, "raman_active": true, "kinetic_energy": "O 87%", "motion": "stretches Nd–O"}, {"frequency_cm-1": 316, "symmetry": "B3g", "relative_intensity": null, "raman_active": true, "kinetic_energy": "O 86%", "motion": "stretches Nd–O"}, {"frequency_cm-1": 337, "symmetry": "B1g", "relative_intensity": null, "raman_active": true, "kinetic_energy": "O 77%, Si 19%", "motion": "stretches Nd–O"}, {"frequency_cm-1": 361, "symmetry": "Ag", "relative_intensity": null, "raman_active": true, "kinetic_energy": "O 95%", "motion": "bends SiO₄ groups"}, {"frequency_cm-1": 362, "symmetry": "B3g", "relative_intensity": null, "raman_active": true, "kinetic_energy": "O 96%", "motion": "bends SiO₄ groups"}, {"frequency_cm-1": 362, "symmetry": "B1u (∥ c)", "relative_intensity": 0, "raman_active": false, "kinetic_energy": "O 98%", "motion": "turns SiO₄ groups"}, {"frequency_cm-1": 370, "symmetry": "B2u (∥ b)", "relative_intensity": 0, "raman_active": false, "kinetic_energy": "O 96%", "motion": "turns SiO₄ groups"}, {"frequency_cm-1": 373, "symmetry": "Au", "relative_intensity": null, "raman_active": false, "kinetic_energy": "O 99%", "motion": "bends SiO₄ groups"}, {"frequency_cm-1": 390, "symmetry": "B3u (∥ a)", "relative_intensity": 0, "raman_active": false, "kinetic_energy": "O 99%", "motion": "bends SiO₄ groups"}, {"frequency_cm-1": 425, "symmetry": "B1u (∥ c)", "relative_intensity": 18, "raman_active": false, "kinetic_energy": "O 78%, Si 21%", "motion": "bends SiO₄ groups"}, {"frequency_cm-1": 444, "symmetry": "B2u (∥ b)", "relative_intensity": 22, "raman_active": false, "kinetic_energy": "O 79%, Si 20%", "motion": "bends SiO₄ groups"}, {"frequency_cm-1": 456, "symmetry": "B3g", "relative_intensity": null, "raman_active": true, "kinetic_energy": "O 98%", "motion": "bends SiO₄ groups"}, {"frequency_cm-1": 459, "symmetry": "B2g", "relative_intensity": null, "raman_active": true, "kinetic_energy": "O 81%, Si 19%", "motion": "bends SiO₄ groups"}, {"frequency_cm-1": 465, "symmetry": "B1g", "relative_intensity": null, "raman_active": true, "kinetic_energy": "O 79%, Si 18%", "motion": "bends SiO₄ groups"}, {"frequency_cm-1": 473, "symmetry": "Ag", "relative_intensity": null, "raman_active": true, "kinetic_energy": "O 100%", "motion": "bends SiO₄ groups"}, {"frequency_cm-1": 502, "symmetry": "Au", "relative_intensity": null, "raman_active": false, "kinetic_energy": "O 97%", "motion": "bends SiO₄ groups"}, {"frequency_cm-1": 519, "symmetry": "Au", "relative_intensity": null, "raman_active": false, "kinetic_energy": "O 75%, Si 24%", "motion": "bends SiO₄ groups"}, {"frequency_cm-1": 527, "symmetry": "B3u (∥ a)", "relative_intensity": 5, "raman_active": false, "kinetic_energy": "O 99%", "motion": "bends SiO₄ groups"}, {"frequency_cm-1": 527, "symmetry": "B1u (∥ c)", "relative_intensity": 26, "raman_active": false, "kinetic_energy": "O 73%, Si 26%", "motion": "bends SiO₄ groups"}, {"frequency_cm-1": 528, "symmetry": "B3u (∥ a)", "relative_intensity": 30, "raman_active": false, "kinetic_energy": "O 71%, Si 28%", "motion": "bends SiO₄ groups"}, {"frequency_cm-1": 550, "symmetry": "B2u (∥ b)", "relative_intensity": 7, "raman_active": false, "kinetic_energy": "O 85%", "motion": "bends SiO₄ groups"}, {"frequency_cm-1": 553, "symmetry": "B3g", "relative_intensity": null, "raman_active": true, "kinetic_energy": "O 77%, Si 21%", "motion": "bends SiO₄ groups"}, {"frequency_cm-1": 554, "symmetry": "Ag", "relative_intensity": null, "raman_active": true, "kinetic_energy": "O 77%, Si 22%", "motion": "bends SiO₄ groups"}, {"frequency_cm-1": 556, "symmetry": "B2g", "relative_intensity": null, "raman_active": true, "kinetic_energy": "O 83%, Si 16%", "motion": "bends SiO₄ groups"}, {"frequency_cm-1": 581, "symmetry": "B1g", "relative_intensity": null, "raman_active": true, "kinetic_energy": "O 85%", "motion": "bends SiO₄ groups"}, {"frequency_cm-1": 828, "symmetry": "Au", "relative_intensity": null, "raman_active": false, "kinetic_energy": "O 98%", "motion": "stretches Si–O symmetrically"}, {"frequency_cm-1": 830, "symmetry": "B1u (∥ c)", "relative_intensity": 40, "raman_active": false, "kinetic_energy": "O 60%, Si 40%", "motion": "stretches Si–O antisymmetrically"}, {"frequency_cm-1": 836, "symmetry": "B3g", "relative_intensity": null, "raman_active": true, "kinetic_energy": "O 97%", "motion": "stretches Si–O symmetrically"}, {"frequency_cm-1": 838, "symmetry": "B3u (∥ a)", "relative_intensity": 3, "raman_active": false, "kinetic_energy": "O 99%", "motion": "stretches Si–O symmetrically"}, {"frequency_cm-1": 839, "symmetry": "Ag", "relative_intensity": null, "raman_active": true, "kinetic_energy": "O 99%", "motion": "stretches Si–O symmetrically"}, {"frequency_cm-1": 844, "symmetry": "B2g", "relative_intensity": null, "raman_active": true, "kinetic_energy": "O 60%, Si 40%", "motion": "stretches Si–O antisymmetrically"}, {"frequency_cm-1": 854, "symmetry": "B2u (∥ b)", "relative_intensity": 69, "raman_active": false, "kinetic_energy": "O 62%, Si 38%", "motion": "stretches Si–O antisymmetrically"}, {"frequency_cm-1": 864, "symmetry": "B1g", "relative_intensity": null, "raman_active": true, "kinetic_energy": "O 61%, Si 39%", "motion": "stretches Si–O antisymmetrically"}, {"frequency_cm-1": 911, "symmetry": "B3g", "relative_intensity": null, "raman_active": true, "kinetic_energy": "O 58%, Si 42%", "motion": "stretches Si–O antisymmetrically"}, {"frequency_cm-1": 913, "symmetry": "B1u (∥ c)", "relative_intensity": 50, "raman_active": false, "kinetic_energy": "O 55%, Si 45%", "motion": "stretches Si–O antisymmetrically"}, {"frequency_cm-1": 917, "symmetry": "B2g", "relative_intensity": null, "raman_active": true, "kinetic_energy": "O 53%, Si 47%", "motion": "stretches Si–O antisymmetrically"}, {"frequency_cm-1": 918, "symmetry": "Au", "relative_intensity": null, "raman_active": false, "kinetic_energy": "O 55%, Si 45%", "motion": "stretches Si–O antisymmetrically"}, {"frequency_cm-1": 921, "symmetry": "B1g", "relative_intensity": null, "raman_active": true, "kinetic_energy": "O 53%, Si 46%", "motion": "stretches Si–O antisymmetrically"}, {"frequency_cm-1": 923, "symmetry": "Ag", "relative_intensity": null, "raman_active": true, "kinetic_energy": "O 56%, Si 44%", "motion": "stretches Si–O antisymmetrically"}, {"frequency_cm-1": 926, "symmetry": "B3u (∥ a)", "relative_intensity": 100, "raman_active": false, "kinetic_energy": "O 55%, Si 45%", "motion": "stretches Si–O antisymmetrically"}, {"frequency_cm-1": 960, "symmetry": "B2u (∥ b)", "relative_intensity": 14, "raman_active": false, "kinetic_energy": "O 54%, Si 46%", "motion": "stretches Si–O antisymmetrically"}]}, "ground_state": {"method": "r²SCAN", "program": "our DFT code", "energy_above_hull_meV_per_atom": 0, "magnetic_order_without_4f_moments": "none"}, "notes_on_the_results": {"notes": ["The Born charges, as means over directions and each element's atoms, are 4.11 for Nd, 3.35 for Si, −2.33 for O and −2.25 for Se. A line's dipole needn't follow from the mean Born charges, since their principal values run from −2.78 to −1.78 for O."]}, "run_times": {"this_property": ["Our DFT code, r²SCAN DFPT Γ-point phonons, permittivity and Born charges with their ground state (32 atoms, 24 k-points, 192-point k-mesh for the field's response in a reduced basis): 15 min on 16 vCPUs (AMD EPYC)."]}}